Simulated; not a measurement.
{"step": "AlH3(N(CH3)3)* → AlH3* + N(CH3)3*", "face": "RuAl(110)", "about": "Part of a network of reactions for the thermal atomic layer deposition of RuAl on itself. The slab was cut from the crystal at rev-vdW-DF2's lattice (a = 2.993 Å), and is 6.3 Å thick, with its lowest 50% of atoms held and Al and Ru outermost. In rev-vdW-DF2 its surface energy is 42% above that of the lowest face that was tried, (100), at chemical potentials midway between those of the film's equilibria with its two neighbouring solids. In rev-vdW-DF2's tests of this slab with Cl, CO and an adatom, a finer k-mesh than the energies' moved an energy of adsorption by up to 0.007 eV (0.4%), a wider cell (where the site was the same) by 0.01 eV (0.6%), and more held layers by 0.05 eV (2.7%), where the percentages are of those energies' mean size. The clean slab has no moment in rev-vdW-DF2, but r²SCAN+rVV10 has a magnetic state that is 1 meV an atom lower, which isn't used.", "method": "Plane-wave PAW DFT in our DFT code. rev-vdW-DF2 made the structures and vibrations, from starts that learned potentials proposed, and r²SCAN+rVV10, optB88-vdW and RPBE are single points on those structures. optB88-vdW is close kin to rev-vdW-DF2, so their agreement shows little, and RPBE has no dispersion, so it binds large fragments too weakly. A star marks what is adsorbed. Each fragment is alone in its cell on a clean face, where a film that grows is crowded and rough. Energies are electronic, with no zero-point energy unless they say so. The slab is Al32Ru32, with its lowest 32 atoms held, in a cell of 1.01 nm² by 25 Å, with a dipole correction. Its k-mesh is 2×2 shifted for structures and 3×3 for energies, which are extrapolated from a Gaussian smearing of 0.2 eV. Each energy had a search for lower electronic states. rev-vdW-DF2's also tested for a magnet, and the other methods have spin only where it found one. Wavenumbers are with the slab held still, so by the reduced mass the stretch of a bond to one of its atoms is too low, by up to about half where that atom is much the lighter. Reactants and products are each at their lowest found, and apart, from runs that aren't among those timed here. For a metal complex that any cycle doses, a whole silane, H2, O2, O3 and N2O, that is only among the forms in which it lands from the gas. Free molecules and solids were relaxed in rev-vdW-DF2 too, in cells and meshes of their own, and each method has one cutoff for them and the slab. Atoms count as bonded within 1.22 times the sum of their covalent radii plus 0.1 Å, and hollows of different stacking aren't told apart.", "search": "The learned potential PET-MAD began 18 scans and 40 guesses with the bonds half made, and refined the lowest, which it also tried at 24 other places. Another learned potential climbed from 32 copies of the lowest tops. DFT tried 3 of the lowest paths, and a lower one may exist. Moves between sites and conformers are taken to be faster than the step. One calculator jumped between all these structures, which is the likely cause of any warning on its trajectory's energy.", "known_errors": ["Against 15 barriers of small molecules on Ru, Rh, Ir and NiAl, derived from measurements (three are those of functionals that match molecular beams, one of them RPBE), the mean absolute error was 0.41 eV (46% of the mean size) in rev-vdW-DF2, 0.50 (55%) in r²SCAN+rVV10, 0.35 (39%) in optB88-vdW and 0.16 (18%) in RPBE. On average rev-vdW-DF2 put the 7 from the gas 0.56 eV (77%) too low, the 5 splittings on the surface 0.29 eV (31%) too low and the 3 recombinations 0.28 eV (22%) too high. In rev-vdW-DF2, 29 differences between them of over 0.2 eV (0.87 on average) were 58% off, and 86% had the right sign. So rev-vdW-DF2 missed our pass mark (0.2 eV and 25%, with differences under 50% off and 85% right in sign). RPBE met it. Trends between faces are barely tested. No measured case had a halogen, a precursor or a large ligand, or was on Mo or a silicide.", "In all 26 whole reactions that were checked against tabulated enthalpies (of metal halides, carbonyls and RuO₄), all four methods put the way from the gaseous precursor to the film too far uphill, by a mean 1.6 to 1.9 eV a molecule (47% to 57% of the mean size). Their spread doesn't show this error, and how it's shared among the steps is unknown.", "A random 162 steps were searched again on PET-MAD alone, about three times as hard and from another seed. In rev-vdW-DF2 its top was over 0.1 eV lower (about 14% of a typical barrier) in 24, and that much higher in 11. Only 10 of the lower ones were converged saddles that lead to the products, and those were at most 0.5 eV lower.", "As a test of the program alone, VASP made r²SCAN+rVV10 single points on the same structures for 1099 steps of smaller fragments without spin. Its barriers differed from our DFT code's by a mean 0.004 eV (0.6% of their mean size), and by at most 0.03."], "outcome": "The top is a saddle that was converged on DFT's forces, with a negative curvature along its mode. DFT relaxations from its two sides gave the structures before and after it. Those could stop at 0.05 eV/Å, so either may be a shelf and no true minimum.", "top_above_the_reactants_eV": {"rev-vdW-DF2": 0.72, "r²SCAN+rVV10": 0.74, "optB88-vdW": 0.71, "RPBE": 0.67, "range": "0.07 eV, 10% of their mean size (0.03 eV without RPBE)"}, "top_above_the_free_molecule_eV": {"rev-vdW-DF2": -2.99, "r²SCAN+rVV10": -3.39, "optB88-vdW": -2.86, "RPBE": -2.06, "range": "1.33 eV, 47% of their mean size (0.53 eV without RPBE)", "signs": "agree"}, "reaction_energy_eV": {"rev-vdW-DF2": 0.11, "r²SCAN+rVV10": 0.08, "optB88-vdW": 0.15, "RPBE": 0.31, "range": "0.23 eV, 142% of their mean size (0.07 eV without RPBE)", "signs": "agree"}, "rates": {"about": "By transition-state theory, at kT/h over the highest in free energy of the top and the two sides, with no tunnelling, diffusion or count of equivalent paths. Where two fragments meet, a constant is per site, and is to be multiplied by both coverages. The adsorbate's atoms vibrate harmonically on a rigid slab, with imaginary modes and those under 50 cm⁻¹ raised to that, which understates the entropy of what is loosely bound.", "°C": [200, 300, 400], "forward": {"rev-vdW-DF2_zero_point_change_to_the_top_eV": -0.09, "rev-vdW-DF2_prefactor_over_the_top_at_300_°C_per_s": "4.2e+13", "log10_rate_constant_per_s": {"rev-vdW-DF2": [6.9, 8.1, 9.0], "r²SCAN+rVV10": [6.6, 7.9, 8.8], "optB88-vdW": [6.9, 8.2, 9.0], "RPBE": [7.3, 8.5, 9.3], "range": [0.7, 0.6, 0.5], "range_without_RPBE": [0.3, 0.3, 0.2]}}, "backward": {"rev-vdW-DF2_zero_point_change_to_the_top_eV": -0.05, "rev-vdW-DF2_prefactor_over_the_top_at_300_°C_per_s": "3.8e+13", "log10_rate_constant_per_s": {"rev-vdW-DF2": [7.6, 8.7, 9.5], "r²SCAN+rVV10": [7.1, 8.3, 9.1], "optB88-vdW": [8.1, 9.1, 9.8], "RPBE": [10.2, 10.9, 11.3], "range": [3.1, 2.6, 2.2], "range_without_RPBE": [1.0, 0.8, 0.7]}}, "from_the_gas": {"about": "Of an ideal gas that is trapped at every collision, and then either leaves or takes this step, on 15 sites a nm².", "collisions_per_site_and_s_at_10_Pa": [8600.0, 7800.0, 7200.0], "log10_chance_per_collision": {"rev-vdW-DF2": [0.0, 0.0, 0.0], "r²SCAN+rVV10": [0.0, 0.0, 0.0], "optB88-vdW": [0.0, 0.0, 0.0], "RPBE": [0.0, 0.0, 0.0], "range": [0.0, 0.0, 0.0], "range_without_RPBE": [0.0, 0.0, 0.0]}}}, "in_rev-vdW-DF2": {"apart": {"AlH3(N(CH3)3)*": "Al to 2 Al and 2 Ru; H to 1 Ru (×2)", "AlH3*": "Al to 2 Al and 2 Ru; H to 1 Ru (×2)", "N(CH3)3*": "N to 1 Ru"}, "along_the_path": {"before": {"eV_against_the_top_on_the_structures_mesh": -0.7, "parting_Al1–N6_Å": 2.11, "bonded": "Al to 2 Al and 2 Ru; H to 1 Ru (×2)"}, "top": {"eV_against_the_top_on_the_structures_mesh": 0.0, "parting_Al1–N6_Å": 3.63, "bonded": "Al to 2 Al and 2 Ru; H to 1 Ru (×2)"}, "after": {"eV_against_the_top_on_the_structures_mesh": -0.68, "parting_Al1–N6_Å": 4.59, "bonded": "Al to 2 Al and 2 Ru; N to 1 Ru; H to 1 Ru (×2)"}}, "at_the_top": {"bonds_to_the_slab_Å": {"Al1–Ru(s)": [2.45, 2.46], "Al1–Al(s)": [2.85, 2.95], "H16–Ru(s)": [1.66], "H17–Ru(s)": [1.67]}, "own_bonds_Å": {"C2–N6": 1.46, "N6–C7": 1.46, "N6–C11": 1.46, "Al1–H15": 1.59, "Al1–H16": 2.01, "Al1–H17": 1.99}, "bader_charge_e": 0.53, "bader_charges_e": {"Al1": 1.93, "C2": 0.32, "N6": -0.96, "C7": 0.31, "C11": 0.32}, "work_function_eV": {"clean": 4.91, "with_it": 4.49}, "d_band_centre_of_the_bonded_atoms_when_clean_eV": -0.83, "largest_move_of_a_slab_atom_Å": 0.14, "wavenumbers_cm-1": "98i 22 35 54 75 97 144 205 247 250 267 276 280 327 374 409 419 476 522 599 642 812 1018 1019 1032 1075 1082 1161 1247 1253 1377 1389 1414 1420 1422 1427 1440 1451 1456 1760 1771 1870 2809 2826 2836 2922 2945 2967 2978 3004 3022", "structure_Å": "Al1 0.00 0.00 1.97; C2 1.01 -2.93 4.02; H3 0.48 -3.75 3.51; H4 0.34 -2.07 4.10; H5 1.27 -3.27 5.04; N6 2.21 -2.58 3.25; C7 3.10 -3.73 3.18; H8 3.41 -4.08 4.19; H9 2.60 -4.57 2.67; H10 4.01 -3.46 2.62; C11 2.91 -1.43 3.83; H12 3.75 -1.16 3.18; H13 2.23 -0.57 3.91; H14 3.31 -1.66 4.84; H15 -0.14 0.12 3.55; H16 1.29 1.52 1.70; H17 -0.96 -1.73 1.70; Al(s) -1.64 1.16 -0.05; Al(s) 1.79 -1.28 0.00; Ru(s) 0.99 1.21 0.09; Ru(s) -0.83 -1.33 0.09"}}, "doubts": ["Some of these results are doubtful; see the notes after them."], "notes_on_the_results": {"doubts": ["On PET-MAD the molecule broke as it landed in 26 of 112 tries, so it probably also has a faster way to split than this one."]}, "run_times": ["a search for a fragment's poses with the learned potential PET-MAD (81 atoms): 1,140 s on 16 vCPUs (Intel Xeon).", "a search for a step's saddles with the learned potential PET-MAD (81 atoms): 2,164 s on 16 vCPUs (AMD EPYC).", "rev-vdW-DF2 search for a saddle and its ends in our DFT code, with the learned potential PET-MAD choosing the steps, 2 runs (81 atoms): 622 to 943 s each on 16 vCPUs (AMD EPYC, Intel Xeon).", "rev-vdW-DF2 relaxation of a slab in our DFT code (64 atoms): 22 s on 16 vCPUs (AMD EPYC).", "rev-vdW-DF2 single point on a slab in our DFT code, with a search for lower electronic states, 3 runs (64 to 81 atoms): 15 to 615 s each on 16 vCPUs (AMD EPYC, Intel Xeon).", "r²SCAN+rVV10 single point on a slab in our DFT code, with a search for lower electronic states, 2 runs (64 to 81 atoms): 202 to 258 s each on 16 vCPUs (Intel Xeon).", "optB88-vdW single point on a slab in our DFT code, with a search for lower electronic states, 2 runs (64 to 81 atoms): 29 to 40 s each on 16 vCPUs (AMD EPYC).", "RPBE single point on a slab in our DFT code, with a search for lower electronic states, 2 runs (64 to 81 atoms): 24 to 33 s each on 16 vCPUs (AMD EPYC).", "searches for saddles and their ends with a learned potential, and not DFT (81 atoms): 18 s on one shared H100.", "rev-vdW-DF2 force constants of an adsorbate by finite differences in our DFT code, 3 runs (81 atoms): 566 to 940 s each on 16 vCPUs (Intel Xeon)."]}